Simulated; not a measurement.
{"formula": "Sb2Te3", "space_group": "C2/m", "property": "electric field gradients and quadrupole couplings", "method": {"name": "r²SCAN+rVV10", "program": "dft", "known_error": "In our tests on 74 crystals, 83 quadrupole couplings of various elements lay typically 10% from the measured ones, and within 25% four times in five, though small ones can be far off."}, "notes": ["The gradients are for atoms at rest. Vzz is the tensor's principal value of largest size. A coupling is the size of eQVzz/h, for the isotope's tabulated quadrupole moment Q (Stone, IAEA, INDC(NDS)-0833, 2021). A site's number counts its element's sites in the structure's order.", "Spin–orbit coupling is left out, which can move the gradients at and beside Sb and Te. In our tests it moved some heavy elements' by next to nothing, and Bi's in Bi₂Se₃ by over half."], "caution": "Some of these results are doubtful; see the notes after them.", "structure": {"cell": {"a": 23.484, "b": 4.287, "c": 6.31, "beta": 90.14}, "sites": [["Sb", "4i", 0.0019, 0, 0.25], ["Sb", "4i", 0.2037, 0, 0.2498], ["Te", "4i", 0.2059, 0, 0.7501], ["Te", "4i", 0.395, 0, 0.7491], ["Te", "4i", 0.4146, 0, 0.2492]], "relaxed_in": "r²SCAN+rVV10", "starting_structure": "a calculated one from the Alexandria database"}, "values": {"sites": {"Sb1": {"Vzz_1e21_V_per_m2": -20.2, "asymmetry": 0.07, "Vzz_axis": "along c (towards a neighbouring Sb)", "isotope": "121Sb", "quadrupole_coupling_size_MHz": 266, "highest_NQR_line_MHz": 79.6}, "Sb2": {"Vzz_1e21_V_per_m2": -14.4, "asymmetry": 0.17, "Vzz_axis": "along c (towards a neighbouring Te)", "isotope": "121Sb", "quadrupole_coupling_size_MHz": 189, "highest_NQR_line_MHz": 56.4}, "Te1": {"Vzz_1e21_V_per_m2": 16.4, "asymmetry": 0.08}, "Te2": {"Vzz_1e21_V_per_m2": 23.1, "asymmetry": 0.68}, "Te3": {"Vzz_1e21_V_per_m2": 6.99, "asymmetry": 0.28}}}, "ground_state": {"method": "r²SCAN+rVV10", "program": "dft", "energy_above_hull_meV_per_atom": 78, "magnetic_order": "none"}, "notes_on_the_results": {"notes": ["By Löwdin's projections, Sb1's p orbital along the axis of Vzz holds 1.11 electrons, and the two across it 0.93 each on average; Sb2's p orbital along the axis of Vzz holds 1.05 electrons, and the two across it 0.91 each on average. These counts move charge from anions to cations, so they compare only between sites with like neighbours, and to about 0.03 electron. In our tests an imbalance of under 0.2 electron followed the gradient poorly.", "At Te1, Te2 and Te3, a coarser mesh of k-points may change the gradient by up to a quarter, or by 0.04 × 10²¹ V/m² where it is small.", "The remaining notes are on the crystal's structure and ground state.", "The crystal's structure is within 0.1 Å of space group Cmcm.", "Started from a learned potential's guess instead, DFT relaxes the crystal into another form, with space group C2/m and 32.12 Å³ per atom, which is 7 meV per atom lower.", "The crystal lies 78 meV per atom above another structure of this formula, a measured one (COD 9007590) in space group R-3m, whose strongest bonds, judged by their lengths, form layers."]}, "run_times": {"this_property": ["r²SCAN+rVV10 single point with electric field gradients, 2 runs (10 atoms): 29 s (630 k-points) and 43 s (1,280 k-points) on 16 vCPUs (AMD EPYC).", "r²SCAN+rVV10 single point (10 atoms, 336 k-points): 29 s on 16 vCPUs (AMD EPYC).", "Together these used 27 vCPU-minutes."]}}